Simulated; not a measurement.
{"formula": "TaSe3", "space_group": "P2_1/m", "property": "vacancy", "of": {"defect": "Se vacancy", "site": ["Se", "2e", 0.7425, 0.25, 0.6132], "charge": 0}, "method": {"name": "r²SCAN+rVV10 supercell, relaxed in a fixed cell", "program": "dft", "known_error": "In 25 pure metals the vacancy's energy was 0.3 eV from the measured one on average and up to 1.1 eV off; no alloy or metallic compound was checked, and of magnetic compounds only two oxides, whose O vacancies were 0.3 and 0.9 eV too high."}, "notes": ["It is in a supercell of 48 atoms that repeats every 9.9 Å.", "In the compound the chemical potential of Se is at most its element's, and wherever it is lower, the vacancy costs less by as much.", "An element's sites are numbered in the order in which the structure lists them.", "The values leave out spin–orbit coupling."], "caution": "The crystal's structure or ground state is in some doubt; see the notes after the results.", "values": {"formation_energy_with_its_atom_put_in_its_element_eV": 1.09, "the_same_with_no_atom_moved_eV": 2.11, "element_as": "trigonal Se (space group P3_121)", "change_of_net_moment_muB": 0.0}, "structure": {"cell": {"a": 9.895, "b": 3.51, "c": 10.503, "beta": 106.57}, "sites": [["Ta", "2e", 0.048, 0.25, 0.3288], ["Ta", "2e", 0.3746, 0.25, 0.8072], ["Se", "2e", 0.119, 0.25, 0.601], ["Se", "2e", 0.4253, 0.25, 0.0852], ["Se", "2e", 0.5795, 0.25, 0.3632], ["Se", "2e", 0.7425, 0.25, 0.6132], ["Se", "2e", 0.798, 0.25, 0.1319], ["Se", "2e", 0.9218, 0.25, 0.8447]], "relaxed_in": "r²SCAN+rVV10", "starting_structure": "a calculated one from the Materials Project"}, "ground_state": {"method": "r²SCAN+rVV10", "program": "dft", "energy_above_hull_meV_per_atom": 0, "magnetic_order": "none"}, "notes_on_the_results": {"notes": ["Of the sites that DFT relaxed, the cheapest is Se4.", "Relaxing moves the nearest atoms: 2 Se by 0.04 to 1.42 Å inwards; 2 Ta by 0.11 Å outwards.", "A learned potential (PET-OMat) gave DFT its first guesses, and found no other low minimum by pushing the atoms around this vacancy. From the undistorted crystal, DFT reached the same energy. Also relaxed: Se6, at the same energy (its largest move is Se's 1.14 Å); Se2, 0.14 eV higher (its largest move is Se's 0.89 Å); Se3, 0.14 eV higher (its largest move is Se's 2.02 Å). Further sites were relaxed only with that potential, which puts Se5 and Se1 higher, though it can misrank them.", "The remaining notes are on the crystal's structure and ground state.", "The ground state's bands, in r²SCAN+rVV10, touch or overlap only slightly, and that functional can close a real gap."]}, "run_times": {"this_property": ["The learned potential PET-OMat, relaxations of a supercell with a vacancy (47 atoms, 6 defect positions): 45 s on 16 vCPUs (Intel Xeon).", "r²SCAN+rVV10 relaxation in a fixed cell, 9 runs (16 k-points): from 60 s (47 atoms, 7 steps) to 2.3 min (47 atoms, 15 steps) on 16 vCPUs (AMD EPYC), summing to 13 min.", "r²SCAN+rVV10 single point, 25 runs: from 31 s (47 atoms, 16 k-points) to 4.1 min (47 atoms, 150 k-points) on 16 vCPUs (AMD EPYC), summing to 36 min.", "r²SCAN+rVV10 single point (16 atoms, 48 k-points): 14 s on 4 vCPUs (AMD EPYC).", "Together these used 13 vCPU-hours.", "Its runs, timed or not, include those on the perfect crystal, but not any shared ones behind its element's energy."]}}